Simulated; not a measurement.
{"material": "Li(110) on RuSi(110) (caesium chloride structure)", "family": "metal films on silicides and a germanide", "design": {"metal": "Li(110)", "substrate": "RuSi(110)"}, "interface": "Li(110) on RuSi(110) (caesium chloride structure)", "metal_structure": "bcc", "model": "A clean film on a clean face, at 0 K. It is strained to a common cell with at least six of its atoms to a layer, and never to a smaller one or a multiple of that, even where the two lattices match, so it usually meets the face at many different sites. The work of adhesion is the work to part them, or twice the metal's surface energy if that is less. The contact angle follows from it by the Young–Dupré equation.", "method": "r²SCAN+rVV10 with PAW at 450 eV, in the DFT code. The learned potential PET-MAD searched for the face's reconstruction and the film's placing, and DFT relaxed the lowest that it found, with the ceramic's lower half held and the film's outer layers rigid. There is no dipole correction. Each material's crystal and surface energy, and an insulator's band edges, were calculated once beforehand, and aren't among this design's timed runs.", "check_against_measurements": {"summary": "No measurement of wetting was found for these crystals, so the values are unchecked. On insulating oxides and halides, the same method's changes were 0.73 J/m² off, against 0.84 for predicting none.", "properties": {}}, "caution": "Some of these results are doubtful; see the notes after them.", "work_of_adhesion_J_per_m2": 1.1, "work_to_part_J_per_m2": 2.06, "work_to_part_before_sides_relax_J_per_m2": 2.24, "work_to_part_by_PET_MAD_J_per_m2": 1.92, "given_back_as_sides_relax_J_per_m2": {"film": 0.14, "ceramic": 0.04}, "contact_angle_degrees": 0, "metal_surface_energy_J_per_m2": 0.55, "ceramic_surface_energy_mean_of_both_faces_J_per_m2": 2.08, "first_layer_above_highest_ceramic_atom_angstrom": 2.21, "first_layer_to_nearest_ceramic_atom": {"Li–Si": {"least_angstrom": 2.46, "mean_angstrom": 2.68, "film_atoms": 11, "film_atoms_near_the_least": 8, "near_means_within_angstrom": 0.35}, "Li–Ru": {"least_angstrom": 2.63, "mean_angstrom": 2.85, "film_atoms": 11, "film_atoms_near_the_least": 9, "near_means_within_angstrom": 0.35}}, "in_the_top_angstrom_of_a_cell_of_the_bare_face": "1 Si and 1 Ru", "area_angstrom2": 95.7, "film_principal_strains": [0.0096, 0.0096], "angle_as_laid_between_film_shortest_in_plane_bond_and_face_shortest_repeat_degrees": 29.5, "k_mesh": [4, 2, 1], "crystals": ["RuSi is indexed in Pm-3m, with a = 2.908 Å, as DFT relaxed it. It started from the Materials Project's entry mp-381, which PET-MAD relaxed first."], "structure_relaxed_by_PET_MAD": {"cell_angstrom": [[0.0, 5.816, 0.0], [-16.451, 0.0, 0.0], [0.0, 0.0, 27.026]], "elements": ["Si", "Si", "Si", "Si", "Si", "Si", "Si", "Si", "Ru", "Ru", "Ru", "Ru", "Ru", "Ru", "Ru", "Ru", "Si", "Si", "Si", "Si", "Si", "Si", "Si", "Si", "Ru", "Ru", "Ru", "Ru", "Ru", "Ru", "Ru", "Ru", "Si", "Si", "Si", "Si", "Si", "Si", "Si", "Si", "Ru", "Ru", "Ru", "Ru", "Ru", "Ru", "Ru", "Ru", "Si", "Si", "Si", "Si", "Si", "Si", "Si", "Si", "Ru", "Ru", "Ru", "Ru", "Ru", "Ru", "Ru", "Ru", "Li", "Li", "Li", "Li", "Li", "Li", "Li", "Li", "Li", "Li", "Li", "Li", "Li", "Li", "Li", "Li", "Li", "Li", "Li", "Li", "Li", "Li", "Li", "Li", "Li", "Li", "Li", "Li", "Li", "Li", "Li", "Li", "Li", "Li", "Li", "Li", "Li", "Li", "Li", "Li", "Li", "Li", "Li", "Li"], "positions_angstrom": [[-2.054, 1.458, 5.5], [-6.166, 1.458, 5.5], [-10.279, 1.458, 5.5], [-14.392, 1.458, 5.5], [-2.054, 4.366, 5.5], [-6.166, 4.366, 5.5], [-10.279, 4.366, 5.5], [-14.392, 4.366, 5.5], [-16.45, 5.815, 5.63], [-4.112, 5.815, 5.63], [-8.225, 5.815, 5.63], [-12.337, 5.815, 5.63], [-16.45, 2.907, 5.63], [-4.112, 2.907, 5.63], [-8.225, 2.907, 5.63], [-12.337, 2.907, 5.63], [0.0, 1.454, 7.602], [-4.113, 1.454, 7.602], [-8.225, 1.454, 7.602], [-12.338, 1.454, 7.602], [0.0, 4.362, 7.602], [-4.113, 4.362, 7.602], [-8.225, 4.362, 7.602], [-12.338, 4.362, 7.602], [-2.056, 0.0, 7.602], [-6.169, 0.0, 7.602], [-10.282, 0.0, 7.602], [-14.394, 0.0, 7.602], [-2.056, 2.908, 7.602], [-6.169, 2.908, 7.602], [-10.282, 2.908, 7.602], [-14.394, 2.908, 7.602], [-2.057, 1.452, 9.69], [-6.169, 1.439, 9.716], [-10.285, 1.466, 9.708], [-14.395, 1.463, 9.691], [-2.055, 4.36, 9.702], [-6.168, 4.346, 9.698], [-10.286, 4.376, 9.692], [-14.397, 4.369, 9.713], [0.0, -0.005, 9.619], [-4.113, -0.0, 9.63], [-8.228, 0.006, 9.63], [-12.339, 0.007, 9.63], [-0.001, 2.916, 9.62], [-4.112, 2.906, 9.628], [-8.224, 2.907, 9.632], [-12.342, 2.916, 9.632], [-16.456, 1.451, 11.62], [-4.119, 1.452, 11.708], [-8.226, 1.456, 11.74], [-12.323, 1.463, 11.691], [-16.445, 4.365, 11.765], [-4.088, 4.364, 11.69], [-8.228, 4.364, 11.668], [-12.367, 4.368, 11.719], [-2.048, 5.818, 11.654], [-6.174, 5.766, 11.666], [-10.281, 5.842, 11.667], [-14.398, 5.843, 11.659], [-2.049, 2.9, 11.658], [-6.164, 2.872, 11.671], [-10.281, 2.951, 11.658], [-14.408, 2.913, 11.666], [-19.15, 7.222, 13.943], [-18.258, 4.346, 13.905], [-16.282, 7.453, 14.062], [-22.222, 7.063, 13.904], [-21.608, 4.144, 13.996], [-24.715, 5.73, 13.925], [-24.436, 3.024, 13.918], [-27.51, 4.543, 13.967], [-26.944, 7.446, 13.872], [-31.019, 4.45, 13.901], [-29.93, 7.406, 13.989], [-18.484, 8.398, 16.632], [-16.965, 5.688, 16.564], [-15.464, 2.989, 16.648], [-21.484, 7.947, 16.63], [-20.024, 5.291, 16.553], [-24.447, 7.305, 16.6], [-23.063, 4.703, 16.569], [-27.384, 6.64, 16.636], [-25.965, 4.038, 16.57], [-30.389, 6.12, 16.646], [-28.946, 3.428, 16.555], [-19.168, 6.708, 19.069], [-17.672, 4.064, 19.069], [-16.177, 7.237, 19.069], [-22.159, 6.179, 19.069], [-20.663, 3.535, 19.069], [-25.15, 5.65, 19.069], [-23.654, 3.007, 19.069], [-28.141, 5.122, 19.069], [-26.646, 8.294, 19.069], [-31.132, 4.593, 19.069], [-29.636, 7.765, 19.069], [-18.42, 8.294, 21.526], [-16.924, 5.65, 21.526], [-15.429, 3.007, 21.526], [-21.411, 7.766, 21.526], [-19.916, 5.122, 21.526], [-24.402, 7.237, 21.526], [-22.907, 4.593, 21.526], [-27.393, 6.708, 21.526], [-25.898, 4.064, 21.526], [-30.384, 6.179, 21.526], [-28.889, 3.536, 21.526]]}, "structure_relaxed_by_DFT": {"cell_angstrom": [[0.0, 5.816, 0.0], [-16.451, 0.0, 0.0], [0.0, 0.0, 27.026]], "elements": ["Si", "Si", "Si", "Si", "Si", "Si", "Si", "Si", "Ru", "Ru", "Ru", "Ru", "Ru", "Ru", "Ru", "Ru", "Si", "Si", "Si", "Si", "Si", "Si", "Si", "Si", "Ru", "Ru", "Ru", "Ru", "Ru", "Ru", "Ru", "Ru", "Si", "Si", "Si", "Si", "Si", "Si", "Si", "Si", "Ru", "Ru", "Ru", "Ru", "Ru", "Ru", "Ru", "Ru", "Si", "Si", "Si", "Si", "Si", "Si", "Si", "Si", "Ru", "Ru", "Ru", "Ru", "Ru", "Ru", "Ru", "Ru", "Li", "Li", "Li", "Li", "Li", "Li", "Li", "Li", "Li", "Li", "Li", "Li", "Li", "Li", "Li", "Li", "Li", "Li", "Li", "Li", "Li", "Li", "Li", "Li", "Li", "Li", "Li", "Li", "Li", "Li", "Li", "Li", "Li", "Li", "Li", "Li", "Li", "Li", "Li", "Li", "Li", "Li", "Li", "Li"], "positions_angstrom": [[-2.054, 1.458, 5.5], [-6.166, 1.458, 5.5], [-10.279, 1.458, 5.5], [-14.392, 1.458, 5.5], [-2.054, 4.366, 5.5], [-6.166, 4.366, 5.5], [-10.279, 4.366, 5.5], [-14.392, 4.366, 5.5], [-16.45, 5.815, 5.63], [-4.112, 5.815, 5.63], [-8.225, 5.815, 5.63], [-12.337, 5.815, 5.63], [-16.45, 2.907, 5.63], [-4.112, 2.907, 5.63], [-8.225, 2.907, 5.63], [-12.337, 2.907, 5.63], [0.0, 1.454, 7.602], [-4.113, 1.454, 7.602], [-8.225, 1.454, 7.602], [-12.338, 1.454, 7.602], [0.0, 4.362, 7.602], [-4.113, 4.362, 7.602], [-8.225, 4.362, 7.602], [-12.338, 4.362, 7.602], [-2.056, 0.0, 7.602], [-6.169, 0.0, 7.602], [-10.282, 0.0, 7.602], [-14.394, 0.0, 7.602], [-2.056, 2.908, 7.602], [-6.169, 2.908, 7.602], [-10.282, 2.908, 7.602], [-14.394, 2.908, 7.602], [-2.051, 1.452, 9.671], [-6.166, 1.442, 9.697], [-10.28, 1.466, 9.696], [-14.393, 1.463, 9.667], [-2.052, 4.359, 9.689], [-6.166, 4.35, 9.674], [-10.28, 4.375, 9.676], [-14.392, 4.37, 9.696], [0.003, -0.006, 9.613], [-4.11, -0.002, 9.629], [-8.223, 0.003, 9.621], [-12.336, 0.003, 9.629], [0.002, 2.915, 9.614], [-4.107, 2.906, 9.629], [-8.223, 2.906, 9.623], [-12.337, 2.913, 9.633], [-16.452, 1.448, 11.626], [-4.122, 1.452, 11.704], [-8.22, 1.453, 11.732], [-12.313, 1.456, 11.698], [-16.441, 4.358, 11.759], [-4.078, 4.359, 11.697], [-8.221, 4.361, 11.677], [-12.365, 4.367, 11.717], [-2.041, 5.819, 11.65], [-6.171, 5.772, 11.658], [-10.269, 5.834, 11.661], [-14.399, 5.852, 11.651], [-2.039, 2.89, 11.655], [-6.17, 2.889, 11.661], [-10.271, 2.95, 11.66], [-14.404, 2.91, 11.658], [-19.232, 7.214, 13.99], [-18.229, 4.339, 13.942], [-16.349, 7.471, 14.078], [-22.246, 7.116, 13.913], [-21.68, 4.214, 14.007], [-24.714, 5.718, 13.925], [-24.513, 2.996, 13.924], [-27.516, 4.493, 13.999], [-26.982, 7.407, 13.893], [-31.028, 4.455, 13.94], [-29.954, 7.409, 14.01], [-18.469, 8.376, 16.635], [-16.972, 5.692, 16.574], [-15.474, 3.007, 16.641], [-21.481, 7.903, 16.636], [-20.019, 5.234, 16.574], [-24.447, 7.277, 16.596], [-23.06, 4.676, 16.566], [-27.403, 6.644, 16.631], [-25.959, 4.023, 16.567], [-30.414, 6.15, 16.637], [-28.954, 3.456, 16.578], [-19.168, 6.713, 19.054], [-17.673, 4.069, 19.054], [-16.177, 7.241, 19.054], [-22.16, 6.184, 19.054], [-20.664, 3.54, 19.054], [-25.15, 5.655, 19.054], [-23.655, 3.011, 19.054], [-28.142, 5.126, 19.054], [-26.646, 8.299, 19.054], [-31.133, 4.598, 19.054], [-29.637, 7.77, 19.054], [-18.421, 8.299, 21.511], [-16.925, 5.655, 21.511], [-15.43, 3.011, 21.511], [-21.412, 7.77, 21.511], [-19.916, 5.126, 21.511], [-24.403, 7.241, 21.511], [-22.907, 4.598, 21.511], [-27.394, 6.713, 21.511], [-25.898, 4.069, 21.511], [-30.385, 6.184, 21.511], [-28.889, 3.54, 21.511]]}, "work_of_adhesion_is_capped": "The calculated work to part is larger than the metal's own work of cohesion, so the work of adhesion is the latter. The work to part is the interface's, and a margin of under about 0.1 J/m² doesn't settle which would break first.", "notes_on_the_results": {"warnings": ["The first layer's atoms have moved sideways against one another by 0.7 Å in rms, so that layer has turned or rearranged under the rest of the film, and the results are for that structure. In PET-MAD this placing takes 1.92 J/m² to part, against a median of 1.91 for all 16."]}, "run_times": ["search of a film's placings with PET-MAD (108 atoms): 81 s on 16 vCPUs (AMD EPYC).", "r²SCAN+rVV10 relaxation of a slab, 5 runs (44 to 108 atoms): 22 to 170 s each on 16 vCPUs (AMD EPYC)."]}